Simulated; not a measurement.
{"formula": "MgIn2Se4", "space_group": "I-42m", "property": "refractive index and optical absorption", "method": {"name": "r²SCAN+rVV10 by independent particles, moved to HSE06's gap, without excitons, local fields, phonons or spin–orbit coupling", "program": "dft", "known_error": "In our tests on 54 crystals with direct gaps over 1.2 eV, it missed the refractive index measured below the gap by 3% on average, while Abbe numbers were about a quarter too high, and absorption near the edge was often only half the measured."}, "notes": ["The onsets share the error of HSE06's gap. In our tests on 150 semiconductors to which it gave 1 to 4 eV, HSE06 missed the measured gap by 0.3 eV on average, and was up to about 1 eV too narrow in ionic ones.", "The remaining notes are on the crystal's structure and ground state.", "The gap in r²SCAN+rVV10 is typically 20 to 30% too narrow, by our tests."], "caution": "Some of these results are doubtful; see the notes after them.", "values": {"refractive_index_at_long_wavelengths": 2.47, "electronic_permittivity": 6.09, "refractive_index_at_589_nm": 2.75, "refractive_index_at_589_nm_by_polarisation": {"across c": 2.75, "along c": 2.74}, "birefringence_at_long_wavelengths": 0.03, "birefringence_at_589_nm": 0.012, "abbe_number": null, "onset_of_direct_absorption_at_1_per_μm_eV": 2.04, "onset_above_band_gap_eV": 0.05, "onset_of_direct_absorption_at_10_per_μm_eV": 3.18, "direct_absorption_at_589_nm_per_μm": 1.6, "efficiency_of_an_ideal_solar_cell_0.5_μm_thick_by_direct_absorption_percent": 20.8}, "structure": {"cell": {"a": 5.779, "c": 11.755}, "sites": [["Mg", "2a", 0, 0, 0], ["In", "4d", 0, 0.5, 0.25], ["Se", "8i", 0.2307, 0.2307, 0.3861]], "relaxed_in": "r²SCAN+rVV10", "starting_structure": "a calculated one from the Alexandria database"}, "ground_state": {"method": "r²SCAN+rVV10", "program": "dft", "energy_above_hull_meV_per_atom": 13, "magnetic_order": "none"}, "notes_on_the_results": {"notes": ["Every transition is moved up by 0.46 eV, which makes the least direct gap 1.99 eV, as in HSE06. That is also its band gap.", "The transition across r²SCAN+rVV10's least direct gap, at Γ, is allowed: its Kane energy 2|p|²/m is 5.06 eV, as a mean over polarisations (7.6 across c and 0.00 along c). That is summed over the 2 transitions within about 0.03 eV of the lowest.", "Some polarisation reaches 1 per μm at 2.01 eV, and at 2.28 eV all of them do, a spread of 0.27 eV. By axis, it is first reached at 2.01 eV across c and 2.28 eV along c.", "Up to 9 eV, the mean ε₂, smoothed by 0.1 eV, has peaks of 9.7 at 6.0 eV and 8.3 at 7.5 eV.", "Light of 589 nm lies above the direct gap, so the index there is the real part of a complex one, which we haven't tested and which can change fast with the wavelength. The mean index rises by 0.1291 from 656 to 486 nm, for an Abbe number of 13.6, which doesn't count, since the crystal absorbs at or near those wavelengths.", "Sunlight (AM1.5G) offers 14.8 mA/cm² above the band gap of 1.99 eV, of which a film 500 nm thick on a mirror, with no reflection at its front, absorbs 13.4. With only the radiative loss of a perfect absorber with that gap, a film's efficiency would be 20.8%.", "Spin–orbit coupling, which is left out, narrows the least direct gap by 0.14 eV, and may move the onsets by as much.", "The remaining notes are on the crystal's structure and ground state.", "The crystal lies 13 meV per atom above another structure of this formula, one from the Materials Project in space group P-1."]}, "run_times": {"this_property": ["HSE06 single point with band energies (7 atoms, 75 k-points, bands at 3 k-points): 14 s on 16 vCPUs (AMD EPYC).", "r²SCAN+rVV10 single point with independent-particle optics (7 atoms, 5×5×5 k-mesh, 86 bands, k·p interpolation between the k-points): 55 s on 4 vCPUs (Intel Xeon).", "r²SCAN+rVV10 single point with independent-particle optics (7 atoms, 5×5×5 k-mesh, 1 k-point for the optics, 14 empty bands): 36 s on 4 vCPUs (Intel Xeon).", "Together these used 9.8 vCPU-minutes."]}}